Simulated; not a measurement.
{"formula": "BaSnF6", "space_group": "R-3", "property": "point defect", "of": {"defect": "interstitial Sn"}, "method": {"name": "r²SCAN supercell at one k-point, searched from several starting structures in PBEsol, relaxed in VASP, given its energies by single points in our DFT code, corrected for its size, and set against HSE06's band edges", "program": "VASP 6.6.1 for the supercells' structures, with our DFT code for their energies, our DFT code for the band edges and the permittivity, and pydefect 0.10.1 for the correction", "known_error": "This sort of defect wasn't checked systematically, but donors' levels deeper than 0.1 eV were 0.4 eV from measured ones on average, and anion vacancies' 0.6 eV; formation energies were 0.5 eV off for Schottky and Frenkel pairs, nearly all in halides, and a like calculation of neutral oxygen vacancies was 0.8 eV off. All those tests but the oxygen vacancies' had VASP's energies for the supercells, and not our DFT code's. The cells weren't relaxed again in our DFT code, which would usually change the energies only slightly. A capture's relaxation and emission peak are more sensitive to that."}, "notes": ["Charges from +4 to 0 were calculated, in a supercell of 64 atoms whose images lie 9.9 Å apart. There, at one mean-value k-point, away from Γ, VASP relaxed 19 defect structures with PBEsol, and then, with r²SCAN, the best at each charge that the defect held. A relaxation stops, often at its first step in the second functional, once it is predicted to gain under 4 meV more in the first or 8 meV in the second, and that gain is counted. One that runs out of steps may have up to 50 meV left. The size correction (after Kumagai and Oba) uses a static permittivity of 8.5 to 8.6 by axis.", "The remaining notes are on the crystal's structure and ground state.", "The gap of a halide in r²SCAN is typically 25 to 35% too narrow, by our tests."], "caution": "Some of these results are doubtful; see the notes after them.", "structure": {"cell": {"a": 7.407, "c": 7.383}, "sites": [["Ba", "3a", 0, 0, 0], ["Sn", "3b", 0, 0, 0.5], ["F", "18f", 0.0669, 0.2346, 0.6657]], "relaxed_in": "r²SCAN", "starting_structure": "a calculated one from the Materials Project"}, "values": {"host_band_gap_eV": 7.85, "stable_charges": [4, 2, 0], "further_charges_may_be_stable": true, "transition_levels": [{"charges": "+4/+2", "above_valence_band_eV": 3.37, "below_conduction_band_eV": 4.48}, {"charges": "+2/0", "above_valence_band_eV": 5.27, "below_conduction_band_eV": 2.58}], "formation_energy_with_fermi_level_at_valence_band_top_eV": {"+4": null, "+3": null, "+2": -6.84, "+1": null, "0": 3.7}, "formation_energy_with_fermi_level_in_mid_gap_eV": null, "growth_for_these_energies": {"favours_the_defect": "most", "chemical_potentials_from_elements_at_0_K_eV": {"Sn": -0.27}, "in_equilibrium_with": ["solid SnF₂ from the Materials Project", "solid BaSnF₄ from the Materials Project"]}, "opposite_growth": {"chemical_potentials_from_elements_at_0_K_eV": {"Sn": -10.05}, "in_equilibrium_with": ["F₂ gas at 1000 K and 1 bar", "solid BaF₂ from the Materials Project"], "adds_to_formation_energy_eV": 9.78}, "capture_of_a_carrier": {"charge_before": 0, "captures": "hole", "zero_phonon_line_eV": 4.91, "relaxation_energy_eV": 1.48, "mean_phonon_energy_meV": 36, "huang_rhys_factor": 41.5, "classical_barrier_to_nonradiative_capture_eV": 1.99, "emission_peak_if_radiative_eV": 3.43, "emission_width_at_300_K_eV": 0.7}}, "ground_state": {"method": "r²SCAN", "program": "our DFT code", "energy_above_hull_meV_per_atom": 0, "magnetic_order": "none"}, "notes_on_the_results": {"notes": ["Aligned by the mean electrostatic potential, HSE06's valence-band top lies 1.13 eV below r²SCAN's, and its conduction-band bottom 0.34 eV above r²SCAN's, whose gap is 6.38 eV with the supercell's settings. These values leave out spin–orbit coupling, which hardly changes the ground state's gap. Unless it is said below, a deep level stays put while those edges move, so its depth changes by that edge's shift.", "The formation energies and levels are from single points in our DFT code with r²SCAN, at the same k-point, on the structures that VASP relaxed: the perfect cell's and the defect's at charges of +4, +3, +2, +1 and 0. The elements' energies are our DFT code's too, as the chemical potentials are. The structures, the spins, the orbitals that decide which states count and the relaxation that follows a capture are VASP's. So are r²SCAN's own gap and band edges above, and the energy by which the perfect crystal traps a carrier, which therefore compares only roughly with the energies here.", "The level (+4/+2) takes more than one electron at once, but a charge between may be stable, so a negative U isn't shown. The level (+2/0) takes more than one electron at once, but a charge between may be stable, so a negative U isn't shown.", "At a charge of +2, it has 5 F at 2.12 to 2.32 Å, and one Ba atom has moved 1.2 Å away from it. At a charge of +4, it has 7 F at 1.91 to 2.17 Å, and one Sn atom has moved 1.4 Å away from it. At a charge of 0, it has 4 F at 2.09 to 2.36 Å, and one F atom has moved 1.4 Å away from it.", "From its element at 0 K, whatever else that would form, it costs 0.27 eV less.", "At a charge of 0 the defect can capture a hole from the valence-band top, which frees 4.91 eV. The atoms then move, by 4.1 amu^½ Å in mass-weighted distance, and give 1.48 eV to phonons, so the emission peaks at 3.43 eV. Of that relaxation, 0.51 eV is the correction for the cell's size, mostly for the ions' polarisation beyond it. The motion and its forces are only those within the cell. By the forces that set off that motion, the phonons' mean energy is 36 meV, and so the Huang–Rhys factor is 41. That makes the band 0.54 eV wide at half its height in the cold, and 0.70 eV at 300 K. The two states' parabolas cross 2.0 eV up, which is the classical barrier to capture without light. Any error in HSE06's gap passes into these energies. This capture is at the level (+1/0), 4.91 eV above the valence-band top and 2.94 eV below the conduction-band bottom. That isn't among the levels above, since the state at a charge of +1 misses being stable by 0.36 eV where it comes nearest. In that state, with one unpaired electron and 51% of the atoms' spin on one Sn, it has 4 F at 2.10 to 2.28 Å, and one F atom has moved 1.2 Å away from it. Stiff modes rule the phonons' mean energy, so the Huang–Rhys factor is a lower bound. The hole is taken from its band's edge, though by this method it first traps itself in this crystal, by 1.67 eV, which would lower the zero-phonon line by as much. In our tests in GaN, this method's emission peaks were 0.15 to 0.9 eV too low.", "At a charge of 0 at least one starting structure didn't settle, or rearranged the whole cell, and is left out. No run was made at a negative charge, since the search stops where PBEsol shows no level of the defect's own for more electrons, so such a state isn't ruled out.", "F₂ is taken as no richer than at 1000 K and 1 bar, and all else is at 0 K. With the Fermi level near enough to the valence-band top its energy is below zero, so it would form until it had pushed the Fermi level back.", "The size correction reaches 4.4 eV, so the energy at a charge of +4, +3 and +2 is less sure. Each charge's spin was chosen at a k-point that splits degenerate levels, and in PBEsol unless another came close there, so a higher one may be the true one. Only its likeliest places were calculated, so a lower one may have been missed. Only the nearest neighbours are listed, so longer bonds may be left out. HSE06 often makes so wide a gap too narrow, by a few tenths of an eV or, in the widest, by over 2 eV, so levels may lie further from one edge or both than is given, and one just inside the true gap may be missed. The edges' error also passes into the formation energies of charged states, and of those with a shallow or localised carrier.", "At one or more charges, the potentials at the distant atoms, on which the correction for the supercell's size is aligned, disagree among themselves. So that correction is unusually uncertain there, and the values that it's likeliest to spoil aren't given."]}, "run_times": {"this_property": ["Our DFT code, r²SCAN single point, 7 runs: from 6 s (8 atoms, 81 k-points) to 31 s (65 atoms, 1 k-point, spin-polarised, charged cell) on 4 vCPUs, summing to 2.4 min.", "Our DFT code, HSE06 single point (8 atoms, 54 k-points): 15 s on 16 vCPUs (AMD EPYC).", "Our DFT code, r²SCAN single point with band energies (8 atoms, 160 k-points, bands at 4 k-points): 7 s on 4 vCPUs (AMD EPYC).", "Our DFT code, r²SCAN DFPT Γ-point phonons, permittivity and Born charges with their ground state (8 atoms, 81 k-points, further k-points of its own for the field's response): 13 s on 16 vCPUs (AMD EPYC).", "pydefect, finite-size charge corrections, 20 runs: 2 to 4 s each on 4 vCPUs, summing to 47 s.", "Its runs, timed or not, include those on the perfect crystal, and any on an element, but not those behind its hull of competing phases."]}}